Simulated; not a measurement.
{"formula": "LuAl3C3", "space_group": "P6_3/mmc", "property": "Seebeck coefficient against doping and temperature", "of": {"carriers": "holes"}, "method": {"name": "Boltzmann equation at a constant relaxation time, on HSE06's bands with spin–orbit coupling, as our own script fitted them to its levels and r²SCAN's", "program": "The DFT code and BoltzTraP2 26.3.1", "known_error": "In our tests on 16 doped crystals with gaps under 1 eV in r²SCAN, it missed 66 measured coefficients by 20 μV/K in the median, and nine in ten by under 70. Our checks add no k-points between the lines that a note describes, so a value can occasionally be off by several times what they show, above all where many bands cross near an edge, as in a supercell."}, "notes": ["Each mass is that of one parabolic band with as many holes and the same conductivity or Seebeck coefficient. Those are of the holes alone, and count the undoped crystal's own among them.", "The values without an axis are for grains of all orientations side by side.", "While one sign of carrier conducts, the coefficient depends on how the relaxation time changes with energy, and not on its length. The second set of values has scattering in proportion to the density of states, which in doped crystals missed measurements by more, nearly always falling short, and sometimes had the wrong sign.", "Doping only moves the Fermi level in the static crystal's bands, which is crude at 10²¹ per cm³. Phonon drag and polarons are left out, and whether the crystal can be so doped or so heated isn't calculated."], "caution": "Some of these results are doubtful; see the notes after them.", "values": {"net_doping_per_cm3": [1e+18, 1e+19, 1e+20, 1e+21], "seebeck_coefficient_microvolt_per_K": {"300 K": [406, 216, 72, 34], "600 K": [496, 305, 132, 62], "900 K": [163, 355, 186, 87]}, "seebeck_coefficient_with_scattering_by_density_of_states_microvolt_per_K": {"300 K": [356, 169, 40, 1], "600 K": [441, 249, 79, -3], "900 K": [257, 292, 114, 3]}, "seebeck_coefficient_by_axis_microvolt_per_K": {"a": {"300 K": [408, 219, 78, 54], "600 K": [502, 321, 158, 96], "900 K": [-142, 374, 236, 126]}, "c": {"300 K": [406, 216, 70, null], "600 K": [495, 300, 123, null], "900 K": [408, 348, 165, null]}}, "conductivity_over_relaxation_time_1e18_per_ohm_m_s": {"300 K": [0.08, 0.79, 7.0, 40], "600 K": [0.073, 0.72, 6.5, 39], "900 K": [0.14, 0.65, 5.9, 38]}, "conductivity_over_relaxation_time_by_axis_1e18_per_ohm_m_s": {"a": {"300 K": [0.028, 0.27, 2.5, 31], "600 K": [0.027, 0.26, 2.6, 32], "900 K": [0.093, 0.28, 2.7, 31]}, "c": {"300 K": [0.19, 1.8, 16, null], "600 K": [0.17, 1.6, 15, null], "900 K": [0.23, 1.4, 12, 51]}}, "undoped_seebeck_coefficient_microvolt_per_K": {"300 K": -116, "600 K": -103, "900 K": -105}, "undoped_seebeck_coefficient_with_scattering_by_density_of_states_microvolt_per_K": {"300 K": 353, "600 K": 148, "900 K": 68}, "undoped_seebeck_coefficient_by_axis_microvolt_per_K": {"a": {"300 K": -861, "600 K": -512, "900 K": -381}, "c": {"300 K": 768, "600 K": 419, "900 K": 295}}, "undoped_conductivity_over_relaxation_time_1e18_per_ohm_m_s": {"300 K": 3.1e-06, "600 K": 0.0075, "900 K": 0.13}, "undoped_conductivity_over_relaxation_time_by_axis_1e18_per_ohm_m_s": {"a": {"300 K": 2.5e-06, "600 K": 0.0063, "900 K": 0.11}, "c": {"300 K": 4.3e-06, "600 K": 0.0098, "900 K": 0.16}}, "undoped_carriers_of_each_sign_per_cm3": {"300 K": 18000000000000.0, "600 K": 4.7e+16, "900 K": 8.7e+17}, "fermi_level_below_the_valence_band_top_eV": {"300 K": [-0.06, 0.01, 0.14, 0.45], "600 K": [-0.17, -0.05, 0.12, 0.43], "900 K": [-0.28, -0.13, 0.08, 0.41]}, "conductivity_mass_in_electron_masses": {"300 K": [0.35, 0.36, 0.4, 0.7], "600 K": [0.39, 0.39, 0.43, 0.72], "900 K": [0.44, 0.44, 0.48, 0.74]}, "seebeck_mass_in_electron_masses": {"300 K": [0.51, 0.51, 0.53, 1.1], "600 K": [0.53, 0.53, 0.55, 1.1], "900 K": [0.58, 0.58, 0.61, 1.0]}, "highest_power_factor_over_relaxation_time_1e10_W_per_m_K2_s": {"300 K": 4.7, "600 K": 15, "900 K": 29}, "doping_at_that_power_factor_per_cm3": {"300 K": 1e+21, "600 K": 1e+21, "900 K": 1e+21}, "seebeck_coefficient_at_that_power_factor_microvolt_per_K": {"300 K": 34, "600 K": 62, "900 K": 87}, "with_a_coefficient_of_at_least_100_microvolt_per_K": {"highest_power_factor_over_relaxation_time_1e10_W_per_m_K2_s": {"300 K": 4.3, "600 K": 12, "900 K": 27}, "doping_at_that_power_factor_per_cm3": {"300 K": 3e+19, "600 K": 9e+19, "900 K": 6e+20}, "seebeck_coefficient_at_that_power_factor_microvolt_per_K": {"300 K": 136, "600 K": 140, "900 K": 101}}, "gap_of_these_bands_eV": 0.7}, "structure": {"cell": {"a": 3.388, "c": 17.041}, "sites": [["Lu", "2a", 0, 0, 0], ["Al", "2c", "1/3", "2/3", 0.25], ["Al", "4f", "1/3", "2/3", 0.6323], ["C", "2d", "1/3", "2/3", 0.75], ["C", "4f", "1/3", "2/3", 0.0906]], "relaxed_in": "r²SCAN", "starting_structure": "a calculated one from the Materials Project"}, "ground_state": {"method": "r²SCAN", "program": "dft", "energy_above_hull_meV_per_atom": 0, "magnetic_order": "none"}, "notes_on_the_results": {"notes": ["The bands are r²SCAN's, corrected by a fit to HSE06's own levels at 44 k-points. Near the edges the fit misses a point that is left out of it by about 5 meV, on average.", "The bands have a gap of 0.70 eV, against a gap of 0.28 eV in r²SCAN with spin–orbit coupling. HSE06 was made self-consistent on a thin k-mesh, which can widen a narrow gap by about 0.05 eV.", "The sums count the calculated bands' states within 1.2 eV of the band edges, with BoltzTraP2's limit on the Fermi function's argument (fd._FD_XMAX) set to 60. For the second set, our script finds the mean squared velocity at each energy in bins of 0.005 meV, on up to eight randomly shifted k-meshes.", "BoltzTraP2 interpolated the bands from 226 k-points that symmetry leaves distinct, and misses further points near the edges by about 1 meV. The crystal's lattice planes lie up to 17.0 Å apart, so each k-point near a band edge was put on a line of 12 across the zone, at right angles to those planes. As a check, the sums were repeated with lines of half as many, and with a Fourier series that is smoother from one line to the next, each time with other random shifts. That changes the given tables of Seebeck coefficients and conductivities by 5% or less, with a coefficient's size taken as at least 86 μV/K and at most 500. Any that it changes by over 5%, or doesn't give, is null, as is an axis's coefficient wherever its conductivity is. So is any mass or power factor that rests on one, or itself changes by over 10%, or whose best doping isn't settled.", "The undoped crystal's own electrons and holes change the coefficient by 10 μV/K or more up to 10¹⁹ per cm³ at 900 K, and the second set's often at heavier doping and lower temperature too. Those values hang on the gap, and on giving electrons and holes the same relaxation time.", "The undoped values hang on the gap, and the coefficient above all on the assumption that electrons and holes have the same relaxation time. At 300, 600 and 900 K the two sets disagree even in its sign, so the bands alone don't settle it. At 300 and 600 K they hold only for a perfect crystal, since a real one's defects can outnumber so few carriers.", "The highest power factor is sought among the dopings of 10¹⁷ to 10²¹ per cm³ that give the coefficient the carriers' own sign, and leave the Fermi level within 0.5 eV of the gap. At 300, 600 and 900 K it is still rising at one of those limits. At 300, 600 and 900 K its coefficient is under 100 μV/K in size, so the carriers' own conduction of heat would leave a poor thermoelectric.", "The remaining notes are on the crystal's structure and ground state.", "In r²SCAN, a gap as narrow as this crystal's is often half the real one, or less."]}, "run_times": {"this_property": ["r²SCAN+SOC single point with band energies, 5 runs (14 atoms, 162 k-points): from 9 s (bands at 5 k-points) to 20 s (bands at 78 k-points) on 16 vCPUs (AMD EPYC), summing to 67 s.", "Gaussian-process model of a hybrid's correction to the bands, 3 runs: 1 to 2 s each on 4 vCPUs (AMD EPYC), summing to 5 s.", "HSE06+SOC single point with band energies, 2 runs (14 atoms, 25 k-points, light settings): 1.7 min (bands at 22 k-points) and 1.8 min (bands at 17 k-points) on 16 vCPUs (AMD EPYC).", "r²SCAN+SOC single point with band energies (14 atoms, 162 k-points, bands at 118 k-points): 20 s on 16 vCPUs (Intel Xeon).", "BoltzTraP2, band interpolation and Boltzmann transport, 3 runs (14 atoms, 8 bands): from 12 s (184 irreducible k-points) to 17 s (226 irreducible k-points) on 4 vCPUs (AMD EPYC), summing to 42 s.", "Together these used 83 vCPU-minutes."]}}